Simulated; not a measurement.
{"formula": "Ba2GaAlTe5", "space_group": "Cmc2_1", "property": "spin–orbit splittings at the band edges", "method": {"name": "r²SCAN with spin–orbit coupling", "program": "dft", "known_error": "In our tests on 11 semiconductors with no atom heavier than tellurium, r²SCAN's split-off energies were typically 5% under the measured ones (in Carrier and Wei, arXiv:cond-mat/0403409), while its gaps are usually too narrow, and its spin splittings have had only one test against measurement (Sakano et al., arXiv:1205.3005)."}, "notes": ["The bands, and so the gap, were made self-consistent with spin–orbit coupling, with no atom moved.", "Coordinates of k are in the reciprocal axes of the conventional cell.", "The remaining notes are on the crystal's structure and ground state.", "Without spin–orbit coupling, a narrow gap in r²SCAN+rVV10 of a compound of Sb, Te, Hg or Tl can be too wide as well as too narrow.", "With spin–orbit coupling a gap in r²SCAN+rVV10 is usually too narrow, so it needn't be nearer the real one than the gap without."], "structure": {"cell": {"a": 4.262, "b": 20.997, "c": 13.635}, "sites": [["Ba", "4a", 0, 0.1175, 0], ["Ba", "4a", 0, 0.1227, 0.389], ["Ga", "4a", 0, 0.4354, 0.2368], ["Al", "4a", 0, 0.2284, 0.6645], ["Te", "4a", 0, 0.0405, 0.628], ["Te", "4a", 0, 0.2831, 0.0305], ["Te", "4a", 0, 0.3129, 0.2971], ["Te", "4a", 0, 0.3511, 0.6939], ["Te", "4a", 0, 0.4947, 0.4033]], "relaxed_in": "r²SCAN+rVV10", "starting_structure": "a calculated one from the Alexandria database"}, "values": {"r²SCAN_gap_without_the_coupling_eV": 0.86, "r²SCAN_gap_with_the_coupling_eV": 0.67, "valence_top_at": "Γ", "conduction_bottom_at": "near k = (0, 0.83, 0)", "valence_spin_splitting_meV": 0, "valence_spin_splitting_coefficient_α_eV_Å": "under 0.05", "conduction_spin_splitting_meV": 18, "conduction_spin_splitting_coefficient_α_eV_Å": 0.67}, "ground_state": {"method": "r²SCAN+rVV10", "program": "dft", "energy_above_hull_meV_per_atom": 76, "magnetic_order": "none"}, "notes_on_the_results": {"notes": ["Without the coupling, neither edge is a threefold level that lies clear of the other bands, so no split-off energy is given.", "Spins at the valence edge: the band's two branches lie within 1 meV of each other. Near Γ they have no splitting that is linear in k, or one with a coefficient under 0.05 eV Å. The fit gives about 0.020, which is too small to be resolved here.", "Spins at the conduction edge: the band's two branches lie 18 meV apart. The edge lies 0.050 Å⁻¹ from the zone-boundary point k = (0, 1, 0), where time reversal makes them meet, and 4.1 meV lower than the band there. Near that point they part by 2αk, with a linear coefficient α of 0.67 eV Å along [1 0 0], 0.19 along [0 1 0], and next to nothing at right angles to both. The edge's offset is partly in a direction with less splitting, and parts the levels only as 0.014 Å⁻¹ would at the largest α. The spins keep mostly to one axis, along [0 1 0]. Their component along it makes up 93% of their squared length, with each direction of k weighted by its splitting squared. Rashba's pattern makes up 76% of the spins' squared length, with the same weights."]}, "run_times": {"this_property": ["r²SCAN single point, 2 runs (18 atoms): 34 s (20 k-points) and 79 s (81 k-points) on 4 vCPUs (Intel Xeon).", "r²SCAN single point with band energies, 3 runs (18 atoms, 81 k-points): from 25 s (bands at 17 k-points) to 54 s (bands at 67 k-points) on 16 vCPUs (Intel Xeon), summing to 1.9 min.", "r²SCAN+SOC single point with band energies (18 atoms, 40 k-points, with a search for the band edges over many further k-points): 3.2 min on 16 vCPUs (Intel Xeon).", "Together these used 91 vCPU-minutes."]}}